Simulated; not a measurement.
{"property": "core-level binding energies and their shifts (XPS)", "surface": "hydroxylated wurtzite ZnO(10-10), with 3.0 terminal OH, 3.0 bridging OH and 3.0 H₂O per nm²", "species": "What this step leaves on the surface.", "step": "First ligand exchange, on hydroxylated wurtzite ZnO(10-10), with 3.0 terminal OH, 3.0 bridging OH and 3.0 H₂O per nm²: Sn(NMe₂)₄ binds at O–H and loses NMe₂ as HNMe₂", "equation": "O–H* + Sn(NMe₂)₄ → O–Sn(NMe₂)₃* + HNMe₂", "notation": "A star marks what is bound to the surface. NMe₂ is dimethylamido.", "molecules": ["Sn(NMe₂)₄, tetrakis(dimethylamido)tin (TDMASn)", "HNMe₂, dimethylamine"], "structure_from": "r²SCAN+rVV10 in our DFT code relaxed it, after a search with a learned potential. In that functional the step's energy is -1.34 eV, where a negative one is downhill. That doesn't show that the step occurs, and the product may have lower forms.", "series": ["Core levels after a step on several surfaces: Sn(NMe₂)₄ binds at X–H and loses NMe₂ as HNMe₂, changing the surface", "Core levels after a step on hydroxylated wurtzite ZnO(10-10), with 3.0 terminal OH, 3.0 bridging OH and 3.0 H₂O per nm²: M(NMe₂)₄ binds at O–H and loses NMe₂ as HNMe₂, changing the central atom M"], "slab": "The slab was cut from the bulk crystal, with 4 bilayers, of which the lowest 2 are held. Water was partly split on it, at places that were sought with the learned potential PET-MAD and ranked in r²SCAN+rVV10. Its back has the same ending, which is held too. Here its cell has 80 O, 64 Zn, 49 H, Sn, 6 C and 3 N in all, on 1.34 nm², which makes 0.75 of the added species per nm².", "definition": "A binding energy is the energy that takes one electron out of that atom's core shell, with the other electrons relaxed and the nuclei held, as in the main line of an X-ray photoelectron spectrum (XPS). It counts from the clean face's vacuum level, with the substrate's own lines held where they are on the clean face, as spectra are aligned in practice. A measured spectrum counts from the sample's Fermi level, and so lies several eV lower, so it's the distances between the lines here, the substrate's included, that compare with one. A shift is this line less the other, so that a positive one is a higher binding energy. Its initial-state part is the change in the depth of the shell's Kohn–Sham level without a hole, and its final-state part is the rest, which is negative where the hole is better screened. Satellites, multiplets and vibrations are left out.", "method": "Plane-wave PAW DFT in VASP 6.6.1, in r²SCAN, HSE06 and PBEsol, all on that one structure, with a cutoff of 450 eV, real-space projectors, Gaussian smearing of 0.05 eV, the Γ point, and the Coulomb kernel cut off across the vacuum. The PAW files are O, Zn, H, Sn_d, C and N_GW. Each energy is the difference of two self-consistent total energies, with and without the hole (ΔSCF). The hole is spherical and has no spin, and the rest of the core is frozen. The runs have no spin. The electron leaves the slab. Our own classical correction turns the thin slab, with a hole in every cell, into a thick solid with one hole. It treats the hole as a charge in a layered dielectric (after Komsa and Pasquarello, Phys. Rev. Lett. 110, 095505, 2013), whose permittivity is the slab's own answer to a field in r²SCAN. With a hole the bands' fillings are held, with few or no empty bands, so VASP's warnings of too few bands and of their order are expected. The energy is minimised until a step gains under 3 meV, or for at most 16 steps (twice, if those still gain over 30), in PBEsol from the ground state's orbitals, and then in each other functional from the last one's. That aims at the state which grows out of the ground state, though where the hole pulls an empty level down, electrons can drift into it. Charges are Bader's, from critic2, and count the hole's own. They're only a rough guide to a shift, since a hole makes its atom's basin swell, and the border between two atoms of one element moves easily. So a species' gain of Bader electrons overstates what the hole draws from the slab, most of all where its atom is bonded to the surface. A bond here is a distance within about 0.4 Å of the sum of two covalent radii.", "scale": "The calculation gives only differences, so each functional is made to match one measured line of each element, which no shift depends on: Sn 3d5/2 at 484.9 eV from the Fermi level in white tin (as given by the X-Ray Data Booklet), with HSE06 made to match r²SCAN on SnMe4 gas instead; N 1s at 405.52 eV in NH3 gas (as given by Jana and Herbert, 2023); C 1s at 290.84 eV in CH4 gas (as given by Wang and Chong, 2025); O 1s at 539.9 eV in H2O gas (as given by Ozaki et al., 2016); Zn 2p3/2 at 1021.8 eV from the Fermi level in zinc (as given by the X-Ray Data Booklet), with HSE06 made to match r²SCAN on ZnMe2 gas instead. ", "known_errors": "Our lab check was on OH, water and small molecules on oxides, half of them on TiO₂. r²SCAN missed 14 measured shifts between two lines of one element in one sample by 0.30 eV on average, or 11% of their mean size (HSE06 by 0.31 eV and PBEsol by 0.29 eV), and by 1.1 at most, and had the right sign in 14 of the 14 of 0.2 eV or more. It missed 4 distances between lines of unlike elements by 0.34 eV on average, or 0.16% (HSE06 by 0.26 eV and PBEsol by 0.53 eV), and by 0.5 at most. That met our own marks. It had no case like this one, with such a species on this sort of substrate, so these values' errors may be larger. The scale of Sn and Zn is set in a metallic crystal, and carries over to other materials less well. On such scales r²SCAN's binding energies of gases were off from measurements by -0.1 to +0.1 eV for Sn, -1.2 to -0.3 eV for Ti, -1.1 to -0.3 eV for Cr, +0.3 to +0.4 eV for Fe and +0.2 to +0.9 eV for Co (at most 0.3%), and no other element was tested. A distance between such a line and another element's has that error too, and shifts between like compounds should be surer. On the molecules by which we chose the PAW files, r²SCAN's shifts differed on average from those of all-electron PySCF, whose whole core relaxes, by 0.03 eV for Sn (1%; 5 molecules; 0.17 eV in the final-state part alone), 0.04 eV for N (1%; 8 molecules; 0.02 eV in the final-state part alone), 0.05 eV for C (1%; 10 molecules; 0.03 eV in the final-state part alone), 0.03 eV for O (2%; 8 molecules; 0.05 eV in the final-state part alone) and 0.14 eV for Zn (6%; 3 molecules; 0.29 eV in the final-state part alone). In tests on a few insulators and semiconductors, a line moved by 0.03 eV on average and 0.16 at most with the holes twice as far apart, at the same coverage (21 holes, in PBEsol); by 0.03 eV on average and 0.10 at most with a thicker slab (9 holes, in PBEsol); by 0.01 eV on average and 0.08 at most with a finer k-mesh (15 holes, in PBEsol); by 0.03 eV on average and 0.13 at most with a cutoff of 600 eV and exact projectors (9 holes, in r²SCAN). Between our thin slabs of one compound, the distance of the substrate's own lines from each other varies by up to about 0.4 eV (0.7 in SrTiO₃). No shift of a surface species from a free molecule was checked against measurements, and such a one also has the error of the face's vacuum level. The lines are for this coverage, and include the field of the species in the other cells. In three PBEsol tests outside metals, a quarter of the coverage moved a line by 0.14 to 0.37 eV, or 14 to 27% of the species' change to the vacuum level. A line also depends on its structure: bonds 0.02 Å shorter moved one molecule's Hf 4f by 0.22 eV.", "substrate": {"about": "Its own lines are of a hole on one atom near the clean slab's middle, which is only 6 Å under its outermost atoms, moved by their initial-state shifts to the mean of that element's atoms there.", "binding_energy_eV": {"Zn 2p3/2": {"r²SCAN": 1025.69, "HSE06": 1025.85, "PBEsol": 1025.55}, "O 1s": {"r²SCAN": 534.95, "HSE06": 534.95, "PBEsol": 535.05}}, "electronic_permittivity_in_the_slab's_middle_in_r²SCAN": 4.3, "change_of_the_vacuum_level_from_the_clean_face's_in_r²SCAN_eV": -0.03}, "lines": [{"line": "Sn 3d5/2", "atom": "Sn1", "which_is": "Sn in C6H18N3Sn, bonded to 3 N, and to 2 O of the surface", "atoms_like_it_with_itself": 1, "bond_lengths_ang": {"N": [2.03, 2.06, 2.12], "surface O": [2.04, 2.18]}, "height_over_the_clean_face's_outermost_heavy_atom_ang": 1.5, "binding_energy_eV": {"r²SCAN": 491.02, "HSE06": 491.21, "PBEsol": 490.76}, "shifts": [{"from": "free Sn(NMe2)4's Sn bonded to 4 N", "eV": {"r²SCAN": -0.45, "HSE06": -0.37, "PBEsol": -0.56}, "initial-state_part_in_r²SCAN_eV": 0.35, "final-state_part_in_r²SCAN_eV": -0.8}], "in_r²SCAN": {"bader_charge_without_and_with_the_hole_e": [2.27, 2.5], "species'_gain_of_bader_electrons_with_the_hole": 0.26, "correction_for_the_hole's_images_already_included_eV": 3.1}}, {"line": "N 1s", "atom": "N2", "which_is": "N in C6H18N3Sn, bonded to 2 C and Sn", "atoms_like_it_with_itself": 2, "bond_lengths_ang": {"C": [1.44, 1.45], "Sn": [2.06]}, "height_over_the_clean_face's_outermost_heavy_atom_ang": 2.5, "binding_energy_eV": {"r²SCAN": 402.26, "HSE06": 402.37, "PBEsol": 402.38}, "shifts": [{"from": "free Sn(NMe2)4's N bonded to 2 C and Sn", "eV": {"r²SCAN": -1.12, "HSE06": -1.08, "PBEsol": -1.17}, "initial-state_part_in_r²SCAN_eV": -0.34, "final-state_part_in_r²SCAN_eV": -0.78}], "in_r²SCAN": {"bader_charge_without_and_with_the_hole_e": [-1.29, -1.2], "species'_gain_of_bader_electrons_with_the_hole": 0.15, "range_of_the_like_atoms'_initial-state_shifts_from_this_one_eV": [0.0, 0.42], "correction_for_the_hole's_images_already_included_eV": 3.2}}, {"line": "N 1s", "atom": "N3", "which_is": "N in C6H18N3Sn, bonded to 2 C and Sn", "atoms_like_it_with_itself": 1, "bond_lengths_ang": {"C": [1.47, 1.47], "Sn": [2.12]}, "hydrogen_bonds": ["accepted from O, 1.62 Å from the H"], "height_over_the_clean_face's_outermost_heavy_atom_ang": 1.0, "binding_energy_eV": {"r²SCAN": 403.01, "HSE06": 403.14, "PBEsol": 403.09}, "shifts": [{"from": "free Sn(NMe2)4's N bonded to 2 C and Sn", "eV": {"r²SCAN": -0.37, "HSE06": -0.3, "PBEsol": -0.46}, "initial-state_part_in_r²SCAN_eV": 0.69, "final-state_part_in_r²SCAN_eV": -1.06}], "in_r²SCAN": {"bader_charge_without_and_with_the_hole_e": [-1.23, -1.18], "species'_gain_of_bader_electrons_with_the_hole": 0.2, "correction_for_the_hole's_images_already_included_eV": 3.06}}, {"line": "C 1s", "atom": "C4", "which_is": "C in C6H18N3Sn, bonded to 3 H and N", "atoms_like_it_with_itself": 6, "bond_lengths_ang": {"H": [1.09, 1.1, 1.1], "N": [1.45]}, "height_over_the_clean_face's_outermost_heavy_atom_ang": 3.6, "binding_energy_eV": {"r²SCAN": 290.22, "HSE06": 290.31, "PBEsol": 290.13}, "shifts": [{"from": "free Sn(NMe2)4's C bonded to 3 H and N", "eV": {"r²SCAN": -0.75, "HSE06": -0.67, "PBEsol": -0.81}, "initial-state_part_in_r²SCAN_eV": -0.04, "final-state_part_in_r²SCAN_eV": -0.71}], "in_r²SCAN": {"bader_charge_without_and_with_the_hole_e": [0.39, -0.74], "species'_gain_of_bader_electrons_with_the_hole": 0.12, "range_of_the_like_atoms'_initial-state_shifts_from_this_one_eV": [-0.11, 0.36], "correction_for_the_hole's_images_already_included_eV": 3.34}}, {"line": "O 1s", "atom": "O5", "which_is": "surface O bonded to H and Zn, and to Sn of the species", "atoms_like_it_with_itself": 2, "bond_lengths_ang": {"H": [1.01], "Zn": [1.97], "species Sn": [2.04]}, "hydrogen_bonds": ["donated to O, 1.62 Å from the H"], "height_over_the_clean_face's_outermost_heavy_atom_ang": -0.1, "binding_energy_eV": {"r²SCAN": 535.91, "HSE06": 535.95, "PBEsol": 535.86}, "shifts": [{"from": "the substrate's own line", "eV": {"r²SCAN": 0.96, "HSE06": 1.0, "PBEsol": 0.81}, "initial-state_part_in_r²SCAN_eV": 0.18, "final-state_part_in_r²SCAN_eV": 0.78}], "in_r²SCAN": {"bader_charge_without_and_with_the_hole_e": [-1.3, -0.83], "range_of_the_like_atoms'_initial-state_shifts_from_this_one_eV": [0.0, 0.09], "correction_for_the_hole's_images_already_included_eV": 2.93}}], "agreement_of_the_functionals": {"shifts_whose_sign_they_agree_on": 5, "shifts_whose_sign_they_disagree_on": 0, "their_mean_span": "0.16 eV, or 21% of the shifts' mean size"}, "clean_face's_top_atoms'_binding_energies_in_r²SCAN_eV": ["O bonded to H and Zn, 0.0 Å deep: 536.17", "O bonded to 2 H and Zn, 0.0 Å deep: 537.30", "O bonded to H and 3 Zn, 1.6 Å deep: 536.60", "O bonded to 3 Zn, 1.6 Å deep: 534.72", "O bonded to 4 Zn, 2.6 Å deep: 534.95"], "structure": {"about": "In Å, with z along the outward normal. The atoms with lines are numbered, and the rest of the species and the slab's nearest atoms follow.", "cell_ang": [[12.903, 0.0, 0.0], [0.0, 10.392, 0.0], [0.0, 0.0, 29.0]], "atoms": ["Sn1 0.00 0.00 0.00", "N2 1.33 -1.17 1.06", "N3 -1.57 -1.35 -0.42", "C4 1.00 1.87 2.15", "O5 1.35 0.12 -1.53", "C -1.36 -2.62 0.28", "C -2.91 -0.85 -0.08", "H -2.18 -3.30 0.02", "H -1.37 -2.51 1.37", "H -0.42 -3.08 -0.01", "H -3.10 0.10 -0.57", "H -3.05 -0.72 1.00", "H -3.67 -1.57 -0.42", "N -0.19 1.41 1.45", "C -1.26 2.38 1.49", "H 0.78 2.03 3.21", "H 1.80 1.14 2.07", "H 1.36 2.83 1.74", "H -1.48 2.64 2.53", "H -2.17 1.98 1.05", "H -1.00 3.32 0.98", "C 2.22 -2.13 0.46", "C 1.05 -1.50 2.44", "H 2.44 -1.88 -0.58", "H 1.83 -3.16 0.48", "H 3.18 -2.15 1.00", "H 0.33 -0.80 2.87", "H 1.96 -1.46 3.05", "H 0.64 -2.53 2.55", "H 1.40 -0.78 -1.98", "H -1.74 -1.72 -1.99", "Zn 1.28 1.32 -3.08", "H -2.23 -5.14 -0.81", "O -1.18 1.31 -1.28", "H -1.12 2.22 -0.97", "H 7.57 -0.73 -1.84", "H 0.07 -5.12 -1.31", "O -1.62 -5.23 -1.54", "O 7.39 0.18 -1.45", "O 1.33 -1.98 -3.07", "O -1.87 -2.02 -2.98", "H 4.11 0.21 -0.79", "H 4.59 -1.42 -2.29", "O 1.05 -5.11 -1.48", "O 2.92 0.66 -4.04", "O 7.76 -1.95 -3.02", "Zn -1.86 1.29 -3.10", "O -0.30 0.61 -4.08", "Zn -1.90 -4.03 -3.06", "O 4.77 0.10 -1.48", "Zn 2.87 -1.31 -4.03", "H 4.31 -4.89 -0.70", "Zn -0.24 -1.35 -3.99"]}, "run_times": ["the ground state of a slab in VASP, in PBEsol and then r²SCAN and then HSE06, with its answer to a field (203 atoms): 5,086 s on 16 vCPUs (AMD EPYC).", "a core hole of a slab in VASP, in PBEsol and then r²SCAN and then HSE06, 5 runs (203 atoms): 3,794 to 5,336 s each on 16 vCPUs (AMD EPYC, Intel Xeon)."]}